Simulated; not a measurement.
{"formula": "C6H13Cl2Fe2NO11", "space_group": "Cc", "property": "surface energy and band edges", "of": {"face": "(0 2 1)", "terminations": ["half a plane of O, with HO at 0.44 Å, H3O (out of H3O2) at 0.97 Å and CCl at 1.18 Å beneath it as cut", "O (out of H3O2), with H at 0.72 Å, half a plane of O at 0.92 Å and CCl2 at 1.23 Å beneath it as cut"]}, "method": {"name": "r²SCAN+U+rVV10 (U = 2.5 eV on Fe) on a slab", "program": "dft"}, "notes": ["The cut isn't flat, but goes round some atoms.", "The slab's two sides differ, so its energy and stress are their means, and any pair of numbers is in the order of the terminations.", "With a U, the d or f electrons at a face may have several states, and no other was sought.", "The slab is bare and stoichiometric. A learned potential (PET-OMat) chose its cut and starting positions, from which r²SCAN+U+rVV10 relaxed it, with its middle held.", "The remaining notes are on the crystal's structure and ground state.", "In our tests on oxides, the gap in r²SCAN with a U missed measured ones by 0.5 eV on average, and was about as often too wide as too narrow.", "r²SCAN+U+rVV10 can choose the wrong magnetic order, or give one to a crystal that really has none."], "structure": {"cell": {"a": 9.024, "b": 14.482, "c": 12.971, "beta": 113}, "sites": [["N", "4a", 0.0027, 0.1112, 0.0004], ["H", "4a", 0.0353, 0.2426, 0.9464], ["H", "4a", -0.0108, 0.0725, 0.9306], ["H", "4a", 0.072, 0.0583, 0.3749], ["H", "4a", 0.1231, 0.1113, 0.0513], ["H", "4a", 0.161, 0.4273, 0.5591], ["H", "4a", 0.1924, 0.323, 0.4045], ["H", "4a", 0.2424, 0.2194, 0.3548], ["H", "4a", 0.2796, 0.3262, 0.3034], ["H", "4a", 0.3285, 0.5516, 0.5856], ["H", "4a", 0.389, 0.4217, 0.8404], ["H", "4a", 0.4469, 0.2588, 0.5464], ["H", "4a", 0.4403, 0.4223, 0.5416], ["H", "4a", 0.3909, 0.4873, 0.6931], ["Fe", "4a", 0.0325, 0.2988, 0.6205], ["Fe", "4a", 0.4083, 0.0395, 0.8999], ["C", "4a", 0.0589, 0.4296, 0.7912], ["C", "4a", 0.1655, 0.1677, 0.7912], ["C", "4a", 0.2804, 0.2906, 0.3778], ["C", "4a", 0.2905, 0.1833, 0.7399], ["C", "4a", 0.3783, 0.0847, 0.2238], ["C", "4a", 0.4462, 0.2916, 0.4706], ["O", "4a", 0.0374, 0.2124, 0.7512], ["O", "4a", 0.0615, 0.3902, 0.5222], ["O", "4a", 0.098, 0.4788, 0.8774], ["O", "4a", 0.1526, 0.3908, 0.755], ["O", "4a", 0.202, 0.1101, 0.8698], ["O", "4a", 0.255, 0.2424, 0.6627], ["O", "4a", 0.2837, 0.0419, 0.2553], ["O", "4a", 0.3356, 0.4881, 0.6107], ["O", "4a", 0.3401, 0.1392, 0.1416], ["O", "4a", 0.4153, 0.1359, 0.7794], ["O", "4a", 0.4649, 0.4668, 0.8345], ["Cl", "4a", 0.344, 0.065, 0.5079], ["Cl", "4a", 0.3815, 0.307, 0.9923]], "relaxed_in": "r²SCAN+U+rVV10 (U = 2.5 eV on Fe)", "starting_structure": "a measured one from the Crystallography Open Database", "slab": {"atoms": 210, "thickness_A": 18.6, "surface_cell": {"a": 9.02, "b": 13.97, "gamma": 92.3}}}, "values": {"mean_surface_energy_J_per_m2": null, "ionisation_energy_eV": null, "electron_affinity_eV": null}, "ground_state": {"method": "r²SCAN+U+rVV10", "program": "dft", "energy_above_hull_meV_per_atom": 101, "magnetic_order": "ferrimagnetic"}, "notes_on_the_results": {"notes": ["The slab, or the cell that it's set against, may not have kept the crystal's state of spins and orbitals, since the slab has under a quarter of that cell's gap. More than 3.5 Å below the face, neighbouring atoms move 0.5 Å against each other as the slab relaxes, so it may no longer be a piece of this crystal. So its figures are unreliable, and none is given as a value.", "The cut breaks 3.2 Fe–O (2.03 to 2.13 Å) bonds per nm², besides 2.4 H···Cl (2.39 to 2.52 Å) and 0.8 H···O (1.93 Å) hydrogen bonds, for the two new faces together.", "The remaining notes are on the crystal's structure and ground state.", "Its opposed Fe moments are equal, as in an antiferromagnet, and it counts as ferrimagnetic only because no symmetry relates their sites."], "on_the_method": {"known_error": "None applies, since it gives no value."}}, "run_times": {"this_property": ["The learned potential PET-OMat, first guess at the structure, which DFT may not use (70 atoms): 24 s on 4 vCPUs (AMD EPYC).", "The learned potential PET-OMat, screening and relaxations of candidate slabs, 10 runs: from 10 s (at most 96 atoms) to 16 min (at most 200 atoms, 1 face) on 16 vCPUs, summing to 64 min.", "r²SCAN+U+rVV10 single point, 18 runs (spin-polarised): from 51 s (70 atoms, 24 k-points) to 18 min (140 atoms, 24 k-points, cell with vacuum) on 16 vCPUs (AMD EPYC), summing to 2.1 h.", "r²SCAN+U+rVV10 single point, 4 runs (210 atoms, spin-polarised, cell with vacuum): from 17 min (35 k-points) to 43 min (24 k-points) on 32 vCPUs, summing to 1.9 h.", "r²SCAN+U+rVV10 relaxation in a fixed cell, 3 runs (140 atoms, spin-polarised, cell with vacuum): from 6.7 min (4 k-points, 21 steps) to 19 min (12 k-points, 14 steps) on 16 vCPUs (AMD EPYC), summing to 36 min.", "r²SCAN+U+rVV10 relaxation in a fixed cell (210 atoms, 12 k-points, spin-polarised, cell with vacuum, 12 steps): 32 min on 32 vCPUs (AMD EPYC).", "r²SCAN+U+rVV10 single point with band energies, 2 runs (spin-polarised): 29 s (70 atoms, 12 k-points, bands at 1 k-point) and 20 min (210 atoms, 24 k-points, bands at 14 k-points, cell with vacuum) on 16 vCPUs (AMD EPYC).", "HSE06 single point with band energies (70 atoms, 12 k-points, bands at 2 k-points, spin-polarised): 68 s on 32 vCPUs (AMD EPYC).", "Together these used 143 vCPU-hours.", "These runs were for 6 cuts of its faces together."]}}